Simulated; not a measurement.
{"formula": "K2Ti6O13", "space_group": "C2/m", "property": "relaxed structure and ground state", "method": {"name": "PBE", "program": "dft", "in_general": "The crystal is relaxed with density functional theory in a plane-wave PAW code, using PBE, a GGA functional, with spin. DFT starts from a learned potential's guess (PET-MAD or PET-OMat) where that lies near the starting structure, and from the starting structure too where the guess goes far. A few collinear magnetic orders are tried wherever a moment survives, and the relaxation keeps the starting symmetry unless such an order lowers it. All this is at 0 K, for perfectly ordered crystals, without zero-point energy, spin–orbit coupling, a Hubbard U or long-range dispersion forces."}, "structure": {"cell": {"a": 15.806, "b": 3.811, "c": 9.228, "beta": 100.22}, "sites": [["K", "4i", 0.4557, 0, 0.2499], ["Ti", "4i", 0.1147, 0, 0.0958], ["Ti", "4i", 0.1716, 0, 0.4375], ["Ti", "4i", 0.2312, 0, 0.7767], ["O", "2a", 0, 0, 0], ["O", "4i", 0.079, 0, 0.2897], ["O", "4i", 0.1349, 0, 0.6141], ["O", "4i", 0.1661, 0, 0.9137], ["O", "4i", 0.2396, 0, 0.2396], ["O", "4i", 0.2967, 0, 0.5714], ["O", "4i", 0.3576, 0, 0.8884]], "relaxed_in": "PBE", "starting_structure": "a measured one from the Crystallography Open Database", "before_relaxation": {"space_group": "C2/m", "cell": {"a": 15.582, "b": 3.82, "c": 9.112, "beta": 99.76}, "sites": [["K", "4i", 0.454, 0, 0.2474], ["Ti", "4i", 0.1142, 0, 0.098], ["Ti", "4i", 0.1716, 0, 0.4386], ["Ti", "4i", 0.2325, 0, 0.7762], ["O", "2a", 0, 0, 0], ["O", "4i", 0.0764, 0, 0.291], ["O", "4i", 0.133, 0, 0.616], ["O", "4i", 0.1677, 0, 0.917], ["O", "4i", 0.237, 0, 0.237], ["O", "4i", 0.2964, 0, 0.572], ["O", "4i", 0.3591, 0, 0.891]]}}, "values": {"volume_Å3_per_atom": 13.03, "density_g_per_cm3": 3.48, "formation_energy_eV_per_atom": -2.932, "band_gap_eV": 2.84, "least_direct_gap_eV": 2.93, "magnetic_order": "none"}, "measured": ["Measured at an unlisted temperature: a = 15.582 Å, b = 3.820 Å, c = 9.112 Å and β = 99.76° (Cid-Dresdner and Buerger, Zeitschrift für Kristallographie 117, 411, 1962; COD 9008090). The relaxed volume is 2.3% larger. In the measured cell, the relaxed fractional coordinates put every atom within 0.05 Å of its measured place."], "notes_on_the_results": {"notes": ["Relaxed K₂Ti₆O₁₃: space group C2/m, 21 atoms in the primitive cell, 13.03 Å³ per atom, 3.48 g/cm³", "Neighbours: K has 8 O at 2.70 to 3.16 Å [3 more O at 3.40 to 3.42 Å]. Ti1, Ti2 and Ti3 have 6 O at 1.77 to 2.31 Å [TiO₆ octahedron, uneven bonds, angles 77 to 109°]. O1 has 2 Ti at 1.87 Å (180° apart) and 4 K at 3.16 Å. O2 and O3 have 2 Ti at 1.81 to 1.97 Å (111° apart) and 2 K at 2.70 to 2.81 Å. O4 has 2 Ti at 1.77 and 1.99 Å (169° apart) and 2 K at 2.93 Å. O5 and O6 have 4 Ti at 1.97 to 2.31 Å. O7 has 3 Ti (2 at 1.95 and 1 at 2.08 Å). The shortest Ti–Ti distance is 3.10 Å, K–Ti 3.49 Å and K–K 3.81 Å.", "Formation energy: −2.932 eV per atom, from bcc K (space group Im-3m), hcp Ti (space group P6_3/mmc) and O₂ molecules.", "Magnetism: no moments survive from a start with parallel spins.", "Band gap (PBE): 2.84 eV, indirect, from the zone-boundary point k = (0.5, 0.5, −0.5) to Γ. The least direct gap is 2.93 eV, at the zone-boundary point k = (0.5, 0.5, 0). Here k is in the reciprocal axes of the conventional cell."]}, "run_times": {"this_calculation": ["PBE single point, 2 runs (21 atoms): 23 s (36 k-points, spin-polarised) and 30 s (150 k-points) on 4 vCPUs (Intel Xeon).", "PBE relaxation (21 atoms, 36 k-points, 7 steps): 27 s on 4 vCPUs (Intel Xeon).", "PBE single point with band energies (21 atoms, 36 k-points, bands at 89 k-points): 7 s on 16 vCPUs (AMD EPYC).", "PBE single point with band energies (21 atoms, 36 k-points, bands at 45 k-points): 14 s on 4 vCPUs (Intel Xeon).", "Together these used 8.1 vCPU-minutes."]}}